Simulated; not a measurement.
{"formula": "Na2LiCe3S6", "space_group": "C2/m", "property": "orbital make-up of the electronic states", "method": {"name": "r²SCAN, with Löwdin's projections of the states", "program": "our DFT code", "known_error": "In our tests on 61 crystals, our DFT code and VASP agreed within 0.05 eV on a centre and 1 point on a share nine times in ten, but another choice of orbitals often changes a share by 10 to 60% of itself, and typically moves a centre by 0.1 eV, or by 0.3 for an early metal's d and 0.7 for a metal's p."}, "notes": ["Our DFT code projects the states on free atoms' orbitals, made orthogonal by Löwdin's method, and our own script averages over energy, so counts and shares are approximate.", "A shell's centre is the mean energy of the middle 80% of its filled states, over all its element's atoms, and its marks are the means around their 10% and 90% points. Its count includes its share of the bonds, so a formally empty shell has one too.", "Energies are from the valence-band top, and states are counted down to −12 eV, or −17 for Ce 5d and S 3p. A shell may have gaps between its marks, so its centre is a mean and needn't be a level. Weight in a distant band can pull a mark far out, and the centre too.", "The shares of the highest filled and the lowest empty state are means over any states that are degenerate with them. Those within 0.3 eV can differ, since a flatter band nearby can outweigh that state.", "The rest of the states lies in shells that aren't named, such as most elements' outer s, or in no orbital, as between the atoms. Most metals' empty p shells aren't projected on, so their neighbours' counts and shares take in part of that weight.", "The d shell of Ce is wide enough to take in part of the neighbours' states, so its weight in the filled states can be too high.", "These states are calculated without spin–orbit coupling, which would split Ce 4f.", "The remaining notes are on the crystal's structure and ground state.", "r²SCAN leaves the 4f electron of trivalent Ce at the Fermi level, which can make an insulator a metal. A partly filled 4f shell has several states in r²SCAN, and a calculation can end in one that is up to 0.1 eV per atom above the lowest.", "Beside the open 4f shell of trivalent Ce, Eu or Yb, the gap in r²SCAN usually opens at the 4f levels, and was 4 to 8 times too narrow in our tests on five oxides.", "r²SCAN can choose the wrong magnetic order, or give one to a crystal that really has none."], "caution": "The crystal's structure or ground state is in some doubt; see the notes after the results.", "values": {"filled_shells": {"Ce 5d": {"electrons_per_atom": 1.7, "centre_eV": null, "lower_mark_eV": null, "upper_mark_eV": -2.8}, "Ce 4f": {"electrons_per_atom": 1.2, "centre_eV": -0.35, "lower_mark_eV": -2.6, "upper_mark_eV": 0.0}, "S 3p": {"electrons_per_atom": 4.8, "centre_eV": -3.16, "lower_mark_eV": -4.1, "upper_mark_eV": -2.3}}, "shares_within_0.3_eV_of_the_valence_band_top_percent": {"Ce 4f": 99, "Ce 5d": 1}, "shares_within_0.3_eV_of_the_conduction_band_bottom_percent": {"Ce 4f": 85, "Ce 5d": 11, "S 3p": 2, "the rest": 2}, "shares_of_the_highest_filled_state_percent": {"Ce 4f": 100}, "shares_of_the_lowest_empty_state_percent": {"Ce 5d": 82, "S 3p": 9, "the rest": 9}, "other_spins_edge_below_the_valence_band_top_eV": 2.02, "other_spins_edge_above_the_conduction_band_bottom_eV": 0.2, "top_and_bottom_have_opposite_spins": false}, "structure": {"cell": {"a": 7.193, "b": 12.457, "c": 6.91, "beta": 110.31}, "sites": [["Na", "4g", 0, 0.3335, 0], ["Li", "2a", 0, 0, 0], ["Ce", "2d", 0, 0.5, 0.5], ["Ce", "4h", 0, 0.1669, 0.5], ["S", "4i", 0.2427, 0, 0.741], ["S", "8j", 0.2492, 0.3354, 0.7412]], "relaxed_in": "r²SCAN", "starting_structure": "a calculated one from the Alexandria database"}, "ground_state": {"method": "r²SCAN", "program": "our DFT code", "energy_above_hull_meV_per_atom": 19, "magnetic_order": "ferromagnetic", "kind_of_order_is_decided_in_this_method": false}, "notes_on_the_results": {"notes": ["Part of Ce 5d lies far down, among the s bands, which pull its lower mark down to −12.7 eV, and can pull its centre too, which comes out at −4.47 eV, so neither is given as a value.", "The remaining notes are on the crystal's structure and ground state.", "The magnetic order is undecided, since the lowest states are too close to rank with confidence.", "The gap depends on the order: in r²SCAN and on the same k-points, another state, with opposed spins and no net moment, has a gap that is 0.08 eV wider."]}, "run_times": {"this_property": ["Our DFT code, r²SCAN single point with density of states (12 atoms, 5×5×5 k-mesh, 900-point k-mesh for the density of states, spin-polarised): 2.1 min on 16 vCPUs (Intel Xeon)."]}}